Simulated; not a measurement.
{"formula": "InAlAs2", "space_group": "I-42d", "property": "Bader charges", "method": {"name": "r²SCAN+rVV10, with Bader's analysis of the density", "program": "our DFT code", "known_error": "In our tests on over 100 crystals, our DFT code's and VASP's mean charges of an element differed by 0.01 e in the median, and by about 0.3 e at most, in perchlorates, where our DFT code's match a calculation with all the electrons."}, "notes": ["A Bader charge is not an oxidation state: in a salt it's usually smaller, and in an alloy it also counts how the atoms share the space.", "Our own script averages the atoms' charges, and gives any maximum of the density on a bond between two like atoms of a non-metal or metalloid to those atoms.", "The remaining notes are on the crystal's structure and ground state.", "The gap in r²SCAN+rVV10 is typically 20 to 30% too narrow, by our tests."], "values": {"mean_charges_e": {"In": 0.84, "Al": 2.08, "As": -1.46}, "mean_basin_volumes_Å3": {"In": 22.7, "Al": 7.4, "As": 35.3}}, "structure": {"cell": {"a": 5.871, "c": 11.689}, "sites": [["In", "4a", 0, 0, 0], ["Al", "4b", 0, 0, 0.5], ["As", "8d", 0.2761, 0.25, 0.125]], "relaxed_in": "r²SCAN+rVV10", "starting_structure": "a calculated one from the Alexandria database"}, "ground_state": {"method": "r²SCAN+rVV10", "program": "our DFT code", "energy_above_hull_meV_per_atom": 0, "magnetic_order": "none"}, "notes_on_the_results": {"notes": ["The remaining notes are on the crystal's structure and ground state.", "An estimate puts this formula's other structure higher. It rests on a stored DFT result in our DFT code's r²SCAN, shifted by a fit to the scale of our DFT code's r²SCAN+rVV10. Only the shift depends on a structure that a learned potential relaxed."]}, "run_times": {"this_property": ["Our DFT code, r²SCAN+rVV10 single point with Bader charges (8 atoms, 200 k-points): 23 s on 4 vCPUs (AMD EPYC)."]}}